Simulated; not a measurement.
{"formula": "Ti2VPtC", "space_group": "P4/mmm", "property": "optical response and colour of a metal", "method": {"name": "r²SCAN", "program": "dft", "known_error": "In our tests on 21 metals, its reflectance near 633 nm missed the measured one by 4 percentage points in the median, but by 19 to 28 in copper, TiN and AuAl₂, and in an earlier test by 38 in VN."}, "notes": ["The spectrum is that of independent particles, without local fields or spin–orbit coupling. The free electrons' damping isn't calculated, but taken as 0.1 eV. The transitions between bands are smeared by 0.1 eV, and their lifetimes, which would smooth peaks and dips, are left out.", "A reflectance is a flat surface's at normal incidence, and the colour is that of its mirror reflection in daylight. They and ε are means over polarisations. The film is free-standing and has that mean ε, and the sunlight is AM1.5G. The sphere is far smaller than the wavelength, and a value for a range is a mean over photon energy.", "These are the figures of the magnetic order that is given, and can change much with that order. The plasma energy and colour can be far off if the moments are false.", "The lowest plasmon is taken as the first energy at which ε₁ rises through zero with an ε₂ under 2, or under 5 if that zero is sharp. The strongest peak of energy loss can lie far higher. Over 8 eV ε₁ often grazes zero, so the plasmon can be many eV wide, and another zero could have counted. Its energy hasn't been tested against measurement.", "The remaining notes are on the crystal's structure and ground state.", "r²SCAN can give a metal moments that are too large, or that the real one lacks, and can choose the wrong order."], "values": {"unscreened_plasma_energy_of_free_electrons_eV": 3.47, "least_unscreened_plasma_energy_over_polarisations_eV": 2.8, "polarisation_of_plasmon_and_onset": "along c", "lowest_plasmon_eV": 11.06, "interband_onset_eV": null, "reflectance_percent": {"450 nm": 49, "550 nm": 52, "633 nm": 53, "650 nm": 53}, "permittivity_at_633_nm": {"ε1": 6.6, "ε2": 24}, "interband_ε2": {"0.5 eV": 28, "0.75 eV": 28, "1 eV": 29, "1.25 eV": 22, "1.5 eV": 23, "2 eV": 23, "3 eV": 19, "5 eV": 9.8}, "colour_CIELAB": {"L*": 77, "a*": 1, "b*": 2, "C*": 2}, "sunlight_absorbed_by_an_opaque_piece_percent": 47, "daylight_through_a_10_nm_film_percent": 21, "width_of_hyperbolic_range_eV": 0.0, "absorption_of_a_small_sphere_in_water_um2_per_um3": {"400 to 700 nm": 11, "700 to 1350 nm": 4.8}, "mean_interband_ε2_from_800_to_2500_nm": 26}, "structure": {"cell": {"a": 4.163, "c": 3.925}, "sites": [["Ti", "2e", 0, 0.5, 0.5], ["V", "1a", 0, 0, 0], ["Pt", "1c", 0.5, 0.5, 0], ["C", "1b", 0, 0, 0.5]], "relaxed_in": "r²SCAN", "starting_structure": "a calculated one from the Alexandria database"}, "ground_state": {"method": "r²SCAN", "program": "dft", "energy_above_hull_meV_per_atom": 70, "magnetic_order": "antiferromagnetic"}, "notes_on_the_results": {"notes": ["The free electrons' plasma energy is 3.47 eV (2.8 across c and 4.5 along c). The plasmon is given for light polarised along c, where the crystal conducts best. That polarisation's ε₁ first rises through zero at 1.15 eV, but with an ε₂ of 22 that is too damped to count as a plasmon. The lowest zero that is sharp, or has little loss, is the plasmon at 11.06 eV.", "Up to 8 eV, the mean ε₂ of the transitions between bands has a local peak of 12 at 6.0 eV. For light polarised along c, the ε₂ of the transitions between bands is already over 1 at 0.3 eV, the lowest energy that is looked at, so no onset is given. A clear window, in which it stays under 1 just above the plasmon, is looked for only where the plasmon lies under 5 eV.", "At 633 nm, depending on the polarisation, it reflects 55% across c and 49% along c, a contrast of 6 points.", "The absorption of a small sphere of it in water has no strong, clear peak between 0.5 and 5 eV, but rises to 50 μm² per μm³ by 5 eV. The sphere's plasmon needs ε₁ near −3.5 and a small ε₂.", "From 0.47 eV to 1.14 eV, ε₁ is negative for one polarisation and positive for another, and that is the widest of several such stretches. But to count as hyperbolic it has to be larger in size than ε₂ in both, and no such range is 0.05 eV wide. Within that stretch it comes nearest at 0.77 eV, where ε is 15 + 33i across c and −12 + 25i along c."]}, "run_times": {"this_property": ["r²SCAN single point with independent-particle optics (10 atoms, 9×9×9 k-mesh, 143 bands, k·p interpolation between the k-points, spin-polarised): 59 s on 16 vCPUs (AMD EPYC)."]}}